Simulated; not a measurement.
{"formula": "CuAlSe2", "space_group": "I-42d", "property": "the band gap as a Kohn–Sham gap plus an explicit derivative discontinuity", "method": {"name": "the GLLB-SC potential, starting from the crystal as relaxed in r²SCAN", "program": "GPAW 26.7.0", "run_in": "GLLB-SC", "in_general": "Kuisma and colleagues' potential (2010) models exact exchange, and jumps when an electron is added. It runs self-consistently on the ground state's structure, in any antiferromagnetic order, without spin–orbit coupling. Against measured gaps (Tran and Blaha's list, 2017), at measured cells, ours err by 0.35 eV without bias for 29 common s–p semiconductors. They average 0.8 eV too high for 19 wide-gap insulators, and 0.9 too low for four copper(I) compounds. GPAW gives the levels and the discontinuity, and our own scripts find the band edges. Any check in JDFTx uses pseudopotentials from an atomic solver of our own, since it can't read GPAW's files."}, "structure": {"cell": {"a": 5.595, "c": 11.049}, "sites": [["Cu", "4a", 0, 0, 0], ["Al", "4b", 0, 0, 0.5], ["Se", "8d", 0.2526, 0.25, 0.125]], "relaxed_in": "r²SCAN", "starting_structure": "a measured one from the Crystallography Open Database"}, "values": {"band_gap_in_GLLB-SC_in_eV": 2.54, "excess_of_the_least_direct_gap_over_the_band_gap_in_GLLB-SC_in_eV": 0}, "notes_on_the_results": {"notes": ["Band gap in GLLB-SC, by GPAW, on the structure that r²SCAN gave: 2.54 eV, direct, at Γ.", "The Kohn–Sham levels lie 1.80 eV apart, and the derivative discontinuity raises the empty ones by 0.74 eV.", "Band gap in r²SCAN itself, by our DFT code in the ground state: 1.50 eV, direct, at Γ."]}, "run_times": {"this_calculation": ["GPAW, GLLB-SC ground state and band-edge search (8 atoms, 75 k-points): 75 s on 16 vCPUs (AMD EPYC)."]}}